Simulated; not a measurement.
{"material": "amorphous SiO₂/largely crystalline HfO₂ with an oxide layer of 50% Ba and 50% W", "family": "dipole layers between amorphous silica and largely crystalline hafnia", "design": {"dopant": "Ba", "codopant": "W", "share": 50}, "added_cations_1e14_per_cm2": {"Ba": 3.63, "W": 3.63}, "method": "Learned potentials made this structure. NEP89 quenched the two films, and PET-MAD relaxed them, and then, with every mass set to 25 u, melted the middle of the stack at 5000 K, held it at 3200 K for 4.5 ps, cooled it to 1400 K in 9 ps and then to 100 K, and relaxed it. r²SCAN at 500 eV (PAW, Γ point, dipole correction) then relaxed it for up to 12 steps, towards 0.12 eV/Å. Atoms tagged 0 stayed where the potentials put them, and those tagged 2 moved as one body. The undoped stacks' and crystalline oxides' values were calculated beforehand in the DFT code, with the same PAW files. A threshold shift is the vacuum step of a blank, which is the same stack with a layer of HfO₂, less this stack's.", "check_against_measurements": "This method missed its check: for six elements, differences between mean shifts were 0.32 V off, where 0.25 was allowed and predicting no change gives 0.44. That supports a large change's direction, and not its size. The other quantities are unchecked. No measured shift was compared for Ba. No measured shift was compared for W.", "limits": "There is no silicon channel, gate metal or fixed charge, and the layer was put at the interface by hand. The potentials have no explicit long-range electrostatics. PET-MAD's energies favour large dipoles more than r²SCAN's do, so it probably exaggerates differences between layers. The slab's free faces can set its gap. The melt's height is fixed by an assumed volume for each oxide, which the added thickness mostly repeats.", "note": "This is one small glass. Its step scatters from glass to glass by 0.6 to 1.2 V, depending on the layer, so only the mean of many is a prediction. A state's shares are as the DFT code divides it among the atoms, and another division would give other shares.", "zero_of_the_shifts": "The blank only adds HfO₂ to HfO₂, which should shift nothing, yet its vacuum step lies 0.26 ± 0.05 V from that of the stack with no layer, for an unknown cause. So the zero of these shifts is unsure by about that much, and those from the blank were mostly more negative than the measured ones.", "threshold_shift_of_all_cells_V": {"mean": -0.804, "standard_error": 0.086, "cells": 128, "mean_from_the_stack_with_no_layer": -0.54}, "r2SCAN": {"vacuum_step_hafnia_less_silica_eV": -2.297, "slab_gap_eV": 1.556, "highest_filled_state_shares": {"Si": 0.05, "O": 0.93, "Hf": 0.0, "Ba": 0.02, "W": 0.0}, "lowest_empty_state_shares": {"Si": 0.0, "O": 0.37, "Hf": 0.05, "Ba": 0.0, "W": 0.58}, "threshold_shift_V": 0.502, "largest_force_left_eV_per_angstrom": 0.107, "dopants": {"Ba": {"effective_coordination_number": 5.19, "oxygen_bond_angstrom": 2.674, "share_of_its_oxygens_on_Si": 0.61, "share_of_its_oxygens_on_Hf": 0.17}, "W": {"effective_coordination_number": 4.66, "oxygen_bond_angstrom": 1.84, "share_of_its_oxygens_on_Si": 0.2, "share_of_its_oxygens_on_Hf": 0.5}}, "Si_O_Si_bridges": 44, "oxygens_on_one_Si": 8, "O_O_bonds": 0}, "structure_from_the_learned_potentials": {"cell_angstrom": [10.5, 10.5, 30.0], "elements": "Si O O Si O O Si O O O O O O O O O O O Si Si O Si O O O O Si Si O O Si O O Si Si O Si O Si Si O O O O Si Si O O O O O O O Si Si O O O Si Si Si O O Si O O O Si O O O Si O O O O Hf O O O O Hf O O O O Hf O O O O O O Hf O Hf O O Hf O O O O Hf Hf Hf Hf Hf O Hf Hf Hf Hf O Hf Hf Hf O Hf O O O O Hf O Hf O O O O O O O O O O Hf O O Hf O Hf O O O Ba O O O W O O Ba O O Ba W O Ba O O O O O O W W O", "tags": "001001101000110110010000100110111011001001111000011011011100100101110101111211211112112222121222212212221121211121221122111221112212122211222112111111111111111111111111", "positions_angstrom": [[9.808, 4.388, 5.915], [6.827, 3.411, 7.709], [8.968, 7.57, 12.238], [0.954, 9.727, 6.363], [6.502, 7.398, 5.367], [5.072, 7.014, 9.711], [2.996, 4.493, 9.107], [2.878, 5.903, 8.271], [7.871, 7.224, 9.713], [0.759, 0.532, 5.377], [5.803, 4.938, 5.919], [9.678, 7.114, 7.371], [6.668, 6.359, 11.756], [5.596, 1.583, 12.464], [9.866, 4.404, 7.53], [2.653, 8.005, 9.27], [1.059, 7.585, 11.546], [4.779, 7.23, 7.204], [6.358, 0.833, 6.351], [9.017, 0.582, 11.1], [8.28, 4.0, 5.521], [10.03, 7.358, 5.807], [0.396, 3.266, 5.422], [7.738, 0.859, 7.249], [6.378, 4.746, 9.871], [0.888, 8.255, 5.681], [6.811, 3.658, 6.113], [10.107, 8.4, 11.451], [10.278, 8.414, 9.775], [4.859, 0.7, 7.067], [0.209, 4.589, 8.874], [0.606, 6.066, 9.392], [7.474, 0.422, 11.428], [3.263, 0.778, 7.501], [5.841, 3.45, 9.001], [1.604, 3.779, 8.72], [3.914, 7.117, 8.547], [10.159, 9.804, 7.385], [5.966, 0.85, 11.01], [6.037, 6.415, 6.562], [4.265, 3.652, 8.528], [1.987, 4.19, 14.28], [6.081, 2.166, 9.961], [0.989, 1.724, 10.334], [6.508, 6.36, 10.146], [0.844, 1.93, 6.228], [7.196, 6.24, 7.721], [6.655, 10.052, 5.37], [10.175, 5.834, 5.241], [3.197, 1.972, 11.529], [9.822, 3.846, 10.013], [2.39, 1.992, 6.791], [2.16, 10.022, 11.211], [2.406, 0.904, 10.543], [7.415, 8.677, 5.764], [9.866, 9.943, 11.856], [9.421, 2.048, 11.758], [3.138, 0.955, 9.08], [9.21, 0.554, 7.896], [8.287, 7.394, 8.139], [4.088, 2.009, 12.894], [6.299, 2.237, 5.506], [8.869, 8.301, 5.12], [1.183, 7.517, 9.873], [10.222, 1.77, 7.427], [7.902, 5.866, 13.969], [5.063, 10.143, 10.662], [7.575, 7.09, 12.954], [7.6, 8.695, 7.406], [9.096, 0.537, 9.487], [2.43, 9.941, 7.031], [0.146, 2.875, 11.037], [8.213, 3.006, 19.286], [4.769, 8.274, 19.647], [9.737, 8.655, 17.707], [6.292, 9.01, 24.869], [6.294, 4.208, 19.293], [0.855, 5.056, 19.356], [2.794, 9.012, 24.871], [2.63, 2.643, 20.519], [9.984, 7.894, 20.703], [9.55, 9.47, 19.509], [8.013, 0.293, 19.168], [4.539, 6.607, 22.867], [9.808, 2.852, 21.24], [1.01, 10.332, 19.379], [4.537, 2.609, 24.443], [9.791, 6.571, 24.828], [1.041, 9.332, 23.058], [2.791, 3.758, 24.88], [0.03, 0.296, 15.919], [6.288, 1.316, 24.814], [4.664, 2.966, 19.067], [2.791, 10.447, 23.337], [1.033, 1.361, 22.858], [6.293, 10.447, 23.341], [4.537, 1.356, 22.857], [1.872, 7.659, 18.976], [9.792, 10.451, 23.344], [9.792, 9.014, 24.876], [9.862, 5.385, 21.262], [4.542, 9.33, 23.052], [8.041, 1.36, 22.862], [4.543, 7.863, 24.447], [1.003, 1.428, 20.693], [7.917, 1.57, 20.771], [1.038, 2.609, 24.448], [2.964, 4.192, 19.13], [6.286, 3.758, 24.87], [1.18, 6.715, 20.636], [8.229, 6.699, 20.753], [6.102, 8.338, 15.544], [8.044, 7.863, 24.448], [6.344, 5.734, 21.072], [6.289, 5.198, 23.347], [2.79, 5.198, 23.353], [4.427, 6.694, 20.783], [9.221, 4.886, 16.341], [1.042, 7.865, 24.453], [9.789, 1.318, 24.818], [8.227, 9.151, 15.297], [2.773, 7.986, 21.272], [6.641, 6.577, 16.166], [9.791, 5.201, 23.354], [8.044, 6.609, 22.866], [2.859, 9.272, 19.728], [9.694, 0.266, 21.189], [6.252, 0.257, 21.122], [8.042, 4.083, 23.061], [8.045, 9.332, 23.055], [2.814, 5.41, 21.116], [2.791, 6.57, 24.824], [7.63, 8.316, 19.793], [2.787, 1.316, 24.809], [1.04, 4.085, 23.066], [6.294, 6.567, 24.818], [6.192, 9.667, 19.089], [4.584, 5.48, 19.175], [4.536, 4.08, 23.056], [8.039, 2.612, 24.448], [9.788, 3.76, 24.88], [4.501, 1.63, 20.65], [2.761, 0.23, 21.238], [1.037, 6.612, 22.87], [4.234, 8.153, 15.231], [1.878, 2.138, 15.896], [6.168, 9.471, 17.209], [3.101, 4.759, 10.694], [6.688, 4.286, 17.383], [2.629, 4.562, 12.654], [0.442, 8.055, 15.136], [4.353, 0.229, 19.189], [7.293, 3.698, 12.428], [7.147, 3.528, 14.882], [0.347, 2.635, 19.018], [3.867, 8.742, 12.451], [9.8, 3.972, 19.766], [2.923, 6.237, 12.995], [2.418, 6.464, 15.862], [4.256, 3.692, 13.007], [3.476, 1.303, 14.148], [6.282, 2.814, 20.911], [8.421, 5.36, 19.293], [0.94, 3.889, 11.996], [6.574, 8.195, 13.535], [9.862, 9.174, 15.958], [7.559, 4.947, 15.856], [2.581, 4.174, 17.3]]}, "structure_after_r2SCAN": {"cell_angstrom": [10.5, 10.5, 30.0], "elements": "Si O O Si O O Si O O O O O O O O O O O Si Si O Si O O O O Si Si O O Si O O Si Si O Si O Si Si O O O O Si Si O O O O O O O Si Si O O O Si Si Si O O Si O O O Si O O O Si O O O O Hf O O O O Hf O O O O Hf O O O O O O Hf O Hf O O Hf O O O O Hf Hf Hf Hf Hf O Hf Hf Hf Hf O Hf Hf Hf O Hf O O O O Hf O Hf O O O O O O O O O O Hf O O Hf O Hf O O O Ba O O O W O O Ba O O Ba W O Ba O O O O O O W W O", "tags": "001001101000110110010000100110111011001001111000011011011100100101110101111211211112112222121222212212221121211121221122111221112212122211222112111111111111111111111111", "positions_angstrom": [[9.808, 4.388, 5.915], [6.827, 3.411, 7.709], [9.036, 7.626, 12.167], [0.954, 9.727, 6.363], [6.502, 7.398, 5.367], [5.074, 7.018, 9.715], [3.0, 4.495, 9.095], [2.878, 5.903, 8.271], [7.889, 7.228, 9.709], [0.759, 0.532, 5.377], [5.803, 4.938, 5.919], [9.678, 7.114, 7.371], [6.702, 6.392, 11.746], [5.631, 1.564, 12.466], [9.866, 4.404, 7.53], [2.674, 8.022, 9.249], [1.12, 7.604, 11.526], [4.779, 7.23, 7.204], [6.358, 0.833, 6.351], [9.08, 0.632, 11.106], [8.28, 4.0, 5.521], [10.03, 7.358, 5.807], [0.396, 3.266, 5.422], [7.738, 0.859, 7.249], [6.381, 4.758, 9.879], [0.888, 8.255, 5.681], [6.811, 3.658, 6.113], [10.195, 8.464, 11.429], [10.344, 8.47, 9.761], [4.859, 0.7, 7.067], [0.215, 4.605, 8.868], [0.611, 6.089, 9.373], [7.541, 0.484, 11.457], [3.263, 0.778, 7.501], [5.848, 3.465, 9.001], [1.606, 3.787, 8.719], [3.914, 7.117, 8.547], [10.159, 9.804, 7.385], [6.032, 0.866, 10.998], [6.037, 6.415, 6.562], [4.265, 3.652, 8.528], [2.094, 4.283, 14.268], [6.108, 2.197, 9.974], [1.033, 1.759, 10.356], [6.521, 6.373, 10.133], [0.844, 1.93, 6.228], [7.196, 6.24, 7.721], [6.655, 10.052, 5.37], [10.175, 5.834, 5.241], [3.256, 2.006, 11.52], [9.856, 3.879, 10.039], [2.39, 1.992, 6.791], [2.226, 10.061, 11.244], [2.445, 0.934, 10.551], [7.415, 8.677, 5.764], [9.944, 9.999, 11.86], [9.486, 2.089, 11.784], [3.156, 0.959, 9.082], [9.21, 0.554, 7.896], [8.287, 7.394, 8.139], [4.143, 2.054, 12.882], [6.299, 2.237, 5.506], [8.869, 8.301, 5.12], [1.21, 7.527, 9.853], [10.222, 1.77, 7.427], [8.023, 5.954, 13.894], [5.173, 10.144, 10.603], [7.652, 7.162, 12.878], [7.6, 8.695, 7.406], [9.121, 0.564, 9.494], [2.43, 9.941, 7.031], [0.203, 2.922, 11.059], [8.566, 3.406, 19.279], [5.152, 8.677, 19.646], [10.087, 9.233, 17.541], [6.662, 9.419, 24.808], [6.639, 4.586, 19.255], [1.224, 5.433, 19.312], [3.164, 9.422, 24.81], [2.981, 3.029, 20.456], [10.352, 8.286, 20.591], [9.905, 9.87, 19.408], [8.353, 0.693, 19.086], [4.909, 7.016, 22.806], [10.216, 3.265, 21.205], [1.384, 10.725, 19.311], [4.907, 3.019, 24.382], [10.16, 6.98, 24.767], [1.411, 9.741, 22.997], [3.16, 4.167, 24.82], [0.15, 0.672, 15.465], [6.658, 1.726, 24.753], [5.019, 3.348, 19.031], [3.161, 10.856, 23.277], [1.403, 1.771, 22.797], [6.663, 10.857, 23.28], [4.906, 1.766, 22.796], [2.244, 8.041, 18.922], [10.162, 10.861, 23.283], [10.162, 9.424, 24.815], [10.219, 5.785, 21.208], [4.912, 9.739, 22.991], [8.411, 1.77, 22.801], [4.912, 8.273, 24.387], [1.37, 1.812, 20.624], [8.262, 1.939, 20.712], [1.408, 3.019, 24.387], [3.331, 4.575, 19.068], [6.655, 4.167, 24.81], [1.544, 7.111, 20.574], [8.599, 7.101, 20.668], [6.275, 8.535, 15.468], [8.413, 8.273, 24.387], [6.714, 6.135, 21.014], [6.659, 5.607, 23.286], [3.159, 5.608, 23.292], [4.796, 7.075, 20.723], [9.511, 5.175, 16.222], [1.411, 8.275, 24.392], [10.159, 1.728, 24.758], [8.369, 9.409, 15.184], [3.125, 8.379, 21.218], [6.893, 6.798, 16.074], [10.161, 5.61, 23.293], [8.414, 7.019, 22.805], [3.238, 9.65, 19.671], [10.048, 0.662, 21.106], [6.618, 0.638, 21.078], [8.411, 4.493, 23.0], [8.415, 9.742, 22.994], [3.179, 5.804, 21.067], [3.161, 6.98, 24.763], [8.012, 8.711, 19.694], [3.157, 1.725, 24.748], [1.41, 4.494, 23.005], [6.664, 6.977, 24.758], [6.552, 10.036, 18.975], [4.943, 5.873, 19.116], [4.906, 4.49, 22.995], [8.409, 3.021, 24.387], [10.158, 4.17, 24.819], [4.86, 2.009, 20.592], [3.133, 0.622, 21.177], [1.407, 7.022, 22.809], [4.404, 8.306, 15.195], [2.089, 2.355, 15.969], [6.418, 9.692, 17.139], [3.138, 4.784, 10.679], [7.02, 4.599, 17.373], [2.723, 4.612, 12.626], [0.595, 8.37, 14.961], [4.728, 0.62, 19.123], [7.333, 3.709, 12.443], [7.431, 3.66, 14.933], [0.678, 2.994, 18.954], [3.972, 8.745, 12.361], [10.169, 4.358, 19.717], [3.057, 6.285, 12.953], [2.506, 6.65, 15.711], [4.35, 3.735, 12.96], [3.546, 1.426, 14.178], [6.631, 3.185, 20.875], [8.832, 5.77, 19.217], [1.014, 3.93, 12.011], [6.701, 8.3, 13.468], [10.039, 9.549, 15.728], [7.837, 5.168, 15.771], [2.915, 4.489, 17.255]]}, "run_times": ["melt and quench of 2 cells with the learned potential PET-MAD, 64 runs (168 atoms): 2,217 to 6,016 s each on 4 vCPUs (AMD EPYC, Intel Xeon).", "r²SCAN relaxation, 128 runs (168 atoms): 144 to 1,282 s each on 16 vCPUs (AMD EPYC, Intel Xeon).", "HSE06 single point, 4 runs (168 atoms): 447 to 1,241 s each on 16 vCPUs (AMD EPYC, Intel Xeon)."]}